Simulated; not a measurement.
{"formula": "Ni6SnSe2", "space_group": "I4mm", "property": "magnetic moments under pressure", "method": {"name": "r²SCAN, from cells of slightly less and more volume with the shape and atoms relaxed, at 0 K", "program": "dft", "known_error": "In our tests of r²SCAN on three strongly magnetic metals, the net moment's fall with pressure was within 12% of the measured one in two of them, but three times too small in YFe₂, and in 29 crystals whose d ln m/d ln V was 1 or more, another meta-GGA found no magnetic order in half, and typically differed by a factor of two in the rest."}, "notes": ["The values leave out spin–orbit coupling."], "caution": "The crystal's structure or ground state is in some doubt; see the notes after the results.", "structure": {"cell": {"a": 3.666, "c": 18.564}, "sites": [["Ni", "2a", 0, 0, 0], ["Ni", "2a", 0, 0, 0.2988], ["Ni", "4b", 0, 0.5, 0.0999], ["Ni", "4b", 0, 0.5, 0.3987], ["Sn", "2a", 0, 0, 0.4986], ["Se", "2a", 0, 0, 0.176], ["Se", "2a", 0, 0, 0.8156]], "relaxed_in": "r²SCAN", "starting_structure": "a calculated one from the Materials Project"}, "values": {"log_moment_slope_with_log_volume": 9.77, "hydrostatic_bulk_modulus_GPa": 129}, "ground_state": {"method": "r²SCAN", "program": "dft", "energy_above_hull_meV_per_atom": 48, "magnetic_order": "ferrimagnetic", "kind_of_order_is_decided_in_this_method": false}, "notes_on_the_results": {"notes": ["With 2% less and more volume (steps of 0.02 in ln V), and the shape and atoms relaxed, in the same magnetic order, the pressure changes by +2.72 and −2.43 GPa, which is a bulk modulus of 129 GPa. Each 1% of volume changes a by 0.36% and c by 0.28%.", "The integral of the spin density's size, which is 0.12 μB per atom, changes by −22.32% when squeezed and by +16.75% when stretched, so d ln m/d ln V is 9.77. The net moment changes by −0.032 and +0.047 μB per formula unit.", "The remaining notes are on the crystal's structure and ground state.", "The magnetic order is undecided, since the lowest states are too close to rank with confidence. DFT often gives a metal weak moments that the real one lacks, so this one's may not be real."]}, "run_times": {"this_property": ["r²SCAN relaxation in a fixed cell, 8 runs (18 atoms, 392 k-points, spin-polarised): from 86 s (2 steps) to 6.6 min (4 steps) on 16 vCPUs, summing to 26 min."]}}